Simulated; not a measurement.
{"formula": "Rb2Sn2BiP", "space_group": "P3m1", "property": "optical response and colour of a metal", "method": {"name": "r²SCAN+rVV10", "program": "dft", "known_error": "In our tests on 21 metals, its reflectance near 633 nm missed the measured one by 4 percentage points in the median, but by 19 to 28 in copper, TiN and AuAl₂, and in an earlier test by 38 in VN."}, "notes": ["The spectrum is that of independent particles, without local fields or spin–orbit coupling. The free electrons' damping isn't calculated, but taken as 0.1 eV. The transitions between bands are smeared by 0.1 eV, and their lifetimes, which would smooth peaks and dips, are left out.", "A reflectance is a flat surface's at normal incidence, and the colour is that of its mirror reflection in daylight. They and ε are means over polarisations. The film is free-standing and has that mean ε, and the sunlight is AM1.5G. The sphere is far smaller than the wavelength, and a value for a range is a mean over photon energy."], "caution": "Some of these results are doubtful; see the notes after them.", "structure": {"cell": {"a": 4.283, "c": 13.381}, "sites": [["Rb", "1a", 0, 0, 0], ["Rb", "1b", "1/3", "2/3", 0.4697], ["Sn", "1c", "2/3", "1/3", 0.2601], ["Sn", "1c", "2/3", "1/3", 0.7877], ["Bi", "1a", 0, 0, 0.672], ["P", "1b", "1/3", "2/3", 0.1734]], "relaxed_in": "r²SCAN+rVV10", "starting_structure": "a calculated one from the Open Quantum Materials Database"}, "values": {"unscreened_plasma_energy_of_free_electrons_eV": null, "polarisation_of_plasmon_and_onset": "none, as they are those of the mean ε", "lowest_plasmon_eV": null, "interband_onset_eV": null, "reflectance_percent": {"450 nm": 39, "550 nm": 40, "633 nm": 36, "650 nm": 35}, "permittivity_at_633_nm": {"ε1": 15, "ε2": 5.2}, "interband_ε2": {"0.5 eV": 0.58, "0.75 eV": 2.0, "1 eV": 1.8, "1.25 eV": 2.9, "1.5 eV": 4.3, "2 eV": 5.9, "3 eV": 13, "5 eV": 6.5}, "colour_CIELAB": {"L*": 69, "a*": -2, "b*": 1, "C*": 2}, "sunlight_absorbed_by_an_opaque_piece_percent": 65, "daylight_through_a_10_nm_film_percent": 33, "width_of_hyperbolic_range_eV": 0.0, "absorption_of_a_small_sphere_in_water_um2_per_um3": {"400 to 700 nm": 7.7, "700 to 1350 nm": 1.9}, "mean_interband_ε2_from_800_to_2500_nm": 2.4}, "ground_state": {"method": "r²SCAN+rVV10", "program": "dft", "energy_above_hull_meV_per_atom": 47, "magnetic_order": "none"}, "notes_on_the_results": {"notes": ["In this method it is a semimetal, whose few free carriers depend on how the Fermi level is smeared. Their plasma energy comes out about 0.4 eV (0.5 across c and 0.0 along c), which is too rough to count as a value, and the plasmon gets none either.", "Up to 8 eV, the mean ε₂ of the transitions between bands has a local peak of 15 at 3.4 eV. It is already over 1 at 0.3 eV, the lowest energy that is looked at, so no onset is given. But it falls under 1 higher up. Counting only energies below 5 eV, it stays there longest from 0.32 eV, and that stretch ends at 0.59 eV.", "At 633 nm, by axis, ε is 19 + 6.3i across c and 8.9 + 2.8i along c. Depending on the polarisation, it reflects 40% across c and 26% along c, a contrast of 14 points.", "The absorption of a small sphere of it in water has no strong, clear peak between 0.5 and 5 eV, but rises to 82 μm² per μm³ by 5 eV. The sphere's plasmon needs ε₁ near −3.5 and a small ε₂.", "From 3.44 eV to 4.69 eV, ε₁ is negative for one polarisation and positive for another. But to count as hyperbolic it has to be larger in size than ε₂ in both, and no such range is 0.05 eV wide. Within that stretch it comes nearest at 4.32 eV, where ε is −4.8 + 10i across c and 5.9 + 13i along c.", "The remaining notes are on the crystal's structure and ground state.", "The ground state's bands, in r²SCAN+rVV10, touch or overlap only slightly, and that functional can close a real gap."]}, "run_times": {"this_property": ["r²SCAN+rVV10 single point with independent-particle optics (6 atoms, 400 k-points, 91 bands, k·p interpolation between the k-points): 1.9 min on 4 vCPUs (Intel Xeon)."]}}